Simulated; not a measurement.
{"formula": "AgMgVO4", "space_group": "Pnma", "property": "Seebeck coefficient against doping and temperature", "of": {"carriers": "electrons"}, "method": {"name": "Boltzmann equation at a constant relaxation time, on HSE06's bands with spin–orbit coupling, as our own script fitted them to its levels and r²SCAN's", "program": "The DFT code and BoltzTraP2 26.3.1", "known_error": "In our only tests with gaps over 1 eV in r²SCAN, on three oxides and TiCoSb, whose gaps reach 2.2 eV, it fell short of all 14 measured coefficients, typically by a third. Our checks add no k-points between the lines that a note describes, so a value can occasionally be off by several times what they show, above all where many bands cross near an edge, as in a supercell."}, "notes": ["Each mass is that of one parabolic band with as many electrons and the same conductivity or Seebeck coefficient.", "The values without an axis are for grains of all orientations side by side.", "While one sign of carrier conducts, the coefficient depends on how the relaxation time changes with energy, and not on its length. The second set of values has scattering in proportion to the density of states, which in doped crystals missed measurements by more, nearly always falling short, and sometimes had the wrong sign.", "Doping only moves the Fermi level in the static crystal's bands, which is crude at 10²¹ per cm³. Phonon drag and polarons are left out, and whether the crystal can be so doped or so heated isn't calculated.", "The remaining notes are on the crystal's structure and ground state.", "r²SCAN puts Cu's and Ag's filled d levels too high, so such a compound's gap is typically 0.8 to 1.5 eV too narrow, and can close."], "values": {"net_doping_per_cm3": [1e+18, 1e+19, 1e+20, 1e+21], "seebeck_coefficient_microvolt_per_K": {"300 K": [-514, -320, -151, -85], "600 K": [-689, -491, -302, -158], "900 K": [-790, -592, -396, -216]}, "seebeck_coefficient_with_scattering_by_density_of_states_microvolt_per_K": {"300 K": [-445, -249, -73, 52], "600 K": [-580, -383, -190, -20], "900 K": [-674, -476, -279, -90]}, "seebeck_coefficient_by_axis_microvolt_per_K": {"a": {"300 K": [-508, -313, -142, -79], "600 K": [-678, -481, -292, -151], "900 K": [-783, -585, -389, -210]}, "b": {"300 K": [-521, -326, -156, -73], "600 K": [-685, -487, -297, -147], "900 K": [-781, -583, -387, -205]}, "c": {"300 K": [-508, -313, -151, -132], "600 K": [-718, -521, -334, -194], "900 K": [-821, -622, -426, -245]}}, "conductivity_over_relaxation_time_1e18_per_ohm_m_s": {"300 K": [0.022, 0.22, 1.9, 8.2], "600 K": [0.009, 0.089, 0.83, 5.4], "900 K": [0.0044, 0.044, 0.42, 3.5]}, "conductivity_over_relaxation_time_by_axis_1e18_per_ohm_m_s": {"a": {"300 K": [0.022, 0.22, 1.8, 6.9], "600 K": [0.0082, 0.082, 0.75, 4.7], "900 K": [0.0038, 0.038, 0.37, 3.0]}, "b": {"300 K": [0.034, 0.33, 2.9, 13], "600 K": [0.014, 0.14, 1.3, 8.3], "900 K": [0.0066, 0.065, 0.64, 5.2]}, "c": {"300 K": [0.011, 0.11, 0.86, 4.5], "600 K": [0.0048, 0.048, 0.45, 3.3], "900 K": [0.0027, 0.027, 0.27, 2.3]}}, "fermi_level_above_the_conduction_band_bottom_eV": {"300 K": [-0.09, -0.03, 0.05, 0.15], "600 K": [-0.28, -0.16, -0.04, 0.09], "900 K": [-0.52, -0.35, -0.17, 0.02]}, "conductivity_mass_in_electron_masses": {"300 K": [1.3, 1.3, 1.5, 3.5], "600 K": [3.1, 3.2, 3.4, 5.2], "900 K": [6.5, 6.5, 6.6, 8.0]}, "seebeck_mass_in_electron_masses": {"300 K": [1.2, 1.2, 1.3, 3.0], "600 K": [2.3, 2.3, 2.4, 3.3], "900 K": [3.3, 3.3, 3.4, 3.7]}, "highest_power_factor_over_relaxation_time_1e10_W_per_m_K2_s": {"300 K": 6.0, "600 K": 13, "900 K": 16}, "doping_at_that_power_factor_per_cm3": {"300 K": 1e+21, "600 K": 1e+21, "900 K": 1e+21}, "seebeck_coefficient_at_that_power_factor_microvolt_per_K": {"300 K": -85, "600 K": -158, "900 K": -216}, "with_a_coefficient_of_at_least_100_microvolt_per_K": {"highest_power_factor_over_relaxation_time_1e10_W_per_m_K2_s": {"300 K": 4.5}, "doping_at_that_power_factor_per_cm3": {"300 K": 3e+20}, "seebeck_coefficient_at_that_power_factor_microvolt_per_K": {"300 K": -100}}, "gap_of_these_bands_eV": 3.77}, "structure": {"cell": {"a": 9.408, "b": 6.705, "c": 5.315}, "sites": [["Ag", "4c", 0.1507, 0.25, 0.4973], ["Mg", "4a", 0, 0, 0], ["V", "4c", 0.3218, 0.25, 0.023], ["O", "4c", 0.1348, 0.25, 0.0584], ["O", "4c", 0.3841, 0.25, 0.7141], ["O", "8d", 0.1144, 0.5516, 0.6833]], "relaxed_in": "r²SCAN", "starting_structure": "a calculated one from the Materials Project"}, "ground_state": {"method": "r²SCAN", "program": "dft", "energy_above_hull_meV_per_atom": 11, "magnetic_order": "none"}, "notes_on_the_results": {"notes": ["The bands are r²SCAN's, corrected by a fit to HSE06's own levels at 38 k-points. Near the edges the fit misses a point that is left out of it by about 4 meV, on average.", "The bands have a gap of 3.77 eV, against a gap of 2.59 eV in r²SCAN with spin–orbit coupling.", "Within 0.3 eV of their bottom, the conduction bands have minima at Γ (one valley), at the zone-boundary point k = (0, 0.5, 0.5) (one valley, 0.19 eV higher), at Γ (one valley, 0.19 eV higher), at a point near k = (0.5, 0, 0.29) (2 valleys, 0.22 eV higher) and further off at other points. Here k is in the reciprocal axes of the conventional cell. Valleys with a barrier of under 15 meV between them count as one. Where two bands cross, the interpolation can make the crossing look like a valley.", "The sums count the calculated bands' states within 1.2 eV of the band edges, with BoltzTraP2's limit on the Fermi function's argument (fd._FD_XMAX) set to 60. For the second set, our script finds the mean squared velocity at each energy in bins of 0.005 meV, on up to eight randomly shifted k-meshes.", "BoltzTraP2 interpolated the bands from 388 k-points that symmetry leaves distinct, and misses further points near the edges by about 1 meV. The crystal's lattice planes lie up to 9.4 Å apart, so each k-point near a band edge was put on a line of 12 across the zone, at right angles to those planes. As a check, the sums were repeated with lines of half as many, and with a Fourier series that is smoother from one line to the next, each time with other random shifts. That changes the given tables of Seebeck coefficients and conductivities by 3% or less, with a coefficient's size taken as at least 86 μV/K and at most 500.", "The highest power factor is sought among the dopings of 10¹⁷ to 10²¹ per cm³ that give the coefficient the carriers' own sign, and leave the Fermi level within 0.5 eV of the gap. At 300, 600 and 900 K it is still rising at one of those limits. At 300 K its coefficient is under 100 μV/K in size, so the carriers' own conduction of heat would leave a poor thermoelectric."]}, "run_times": {"this_property": ["r²SCAN+SOC single point with band energies, 7 runs (28 atoms, 36 k-points): from 14 s (bands at 12 k-points) to 90 s (bands at 51 k-points) on 16 vCPUs, summing to 5.7 min.", "Gaussian-process model of a hybrid's correction to the bands, 3 runs: 2 to 3 s each on 4 vCPUs (AMD EPYC), summing to 7 s.", "HSE06+SOC single point with band energies, 5 runs (28 atoms, 18 k-points, bands at 6 k-points, light settings): 84 s to 5.6 min each on 32 vCPUs, summing to 16 min.", "r²SCAN+SOC single point with band energies, 5 runs (28 atoms, 36 k-points): from 39 s (bands at 50 k-points) to 61 s (bands at 51 k-points) on 16 vCPUs (Intel Xeon), summing to 4.3 min.", "BoltzTraP2, band interpolation and Boltzmann transport, 3 runs (28 atoms, 24 bands): from 17 s to 28 s (both of those: 388 irreducible k-points) on 4 vCPUs (AMD EPYC), summing to 68 s.", "BoltzTraP2, band interpolation and search for valleys (28 atoms, 24 bands, 142 irreducible k-points): 3 s on 4 vCPUs (AMD EPYC).", "Together these used 11 vCPU-hours."]}}